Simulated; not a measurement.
{"series": "A metal's adatom takes a ligand from the terrace and desorbs (the metal and its face: Mo on Mo(110); the element that it takes: F; the atoms of that element that it already has: 3; its other ligands, which are O atoms: 1)", "what_changes": "the atoms of that element on the cell's terrace", "about": "These values are gathered from the members' own records, and the series may have further members that aren't given here. A pair of members is compared in the methods that have both. The methods disagree on it if two put it in opposite orders, each by more than any stated margin, and it's otherwise too close to tell if one is within that margin. Signs are counted likewise. A percentage is null where the mean size is within the margin. Agreement between methods doesn't show that they're right.", "quantities": [{"quantity": "the reaction energy of the ligand's uptake, to the lowest adsorbed product found, in eV", "methods_and_checks": ["Plane-wave PAW DFT on slabs in the DFT code, with no zero-point terms. A learned potential proposed the structures, r²SCAN+rVV10 converged them, and any other method is a single point on those. This sort of step hasn't been checked against measurements. In a related check of 14 measured bonds of H, O, Cl and I atoms to metals, r²SCAN+rVV10 overbound by a mean 12% (28% in the four with a halogen), where RPBE erred by 5%. RPBE has no dispersion term, so can put a state that dispersion binds, as it does a large adsorbed molecule, far too high. The methods' agreement is therefore also counted without it."], "members": [{"member": "1", "note": "Its own record lists a doubt. It counts from a form of the surface 0.12 eV below the prepared one. One of its adsorbed product's ligands still sits in a hollow of the terrace.", "r²SCAN+rVV10": 0.68, "rev-vdW-DF2": 0.62, "RPBE": 0.65}, {"member": "4", "note": "Its own record lists a doubt. It counts from a form of the surface 0.30 eV below the prepared one. One of its adsorbed product's ligands still sits in a hollow of the terrace.", "r²SCAN+rVV10": 0.72, "rev-vdW-DF2": 0.66, "RPBE": 0.69}, {"member": "9", "note": "Its own record lists a doubt. It counts from a form of the surface 0.14 eV below the prepared one. One of its adsorbed product's ligands still sits in a hollow of the terrace.", "r²SCAN+rVV10": 0.54, "rev-vdW-DF2": 0.44, "RPBE": 0.41}], "agreement": {"margin": 0.03, "all methods but RPBE": {"on_each_member's_sign": {"agree": 3, "disagree": 0}, "on_each_pair's_order": {"agree": 3, "disagree": 0}}, "all methods": {"on_each_member's_sign": {"agree": 3, "disagree": 0}, "on_each_pair's_order": {"agree": 3, "disagree": 0}}, "rev-vdW-DF2 against r²SCAN+rVV10": {"on_each_member's_sign": {"agree": 3, "disagree": 0}, "on_each_pair's_order": {"agree": 3, "disagree": 0}, "mean_difference": -0.0733, "mean_absolute_difference_as_percent_of_the_mean_size": 11.3, "mean_absolute_difference_in_changes_between_members_as_percent_of_their_mean_size": 22.2}, "RPBE against r²SCAN+rVV10": {"on_each_member's_sign": {"agree": 3, "disagree": 0}, "on_each_pair's_order": {"agree": 3, "disagree": 0}, "mean_difference": -0.0633, "mean_absolute_difference_as_percent_of_the_mean_size": 9.8, "mean_absolute_difference_in_changes_between_members_as_percent_of_their_mean_size": 55.6}}}, {"quantity": "the desorption energy of the lowest adsorbed product found, in eV", "methods_and_checks": ["Plane-wave PAW DFT on slabs in the DFT code, with no zero-point terms. A learned potential proposed the structures, r²SCAN+rVV10 converged them, and any other method is a single point on those. This sort of step hasn't been checked against measurements. In a related check of 14 measured bonds of H, O, Cl and I atoms to metals, r²SCAN+rVV10 overbound by a mean 12% (28% in the four with a halogen), where RPBE erred by 5%. RPBE has no dispersion term, so can put a state that dispersion binds, as it does a large adsorbed molecule, far too high. The methods' agreement is therefore also counted without it."], "members": [{"member": "1", "note": "Its own record lists a doubt. One of its adsorbed product's ligands still sits in a hollow of the terrace.", "r²SCAN+rVV10": 4.19, "rev-vdW-DF2": 3.61, "RPBE": 1.99}, {"member": "4", "note": "Its own record lists a doubt. One of its adsorbed product's ligands still sits in a hollow of the terrace.", "r²SCAN+rVV10": 4.39, "rev-vdW-DF2": 3.78, "RPBE": 2.12}, {"member": "9", "note": "Its own record lists a doubt. One of its adsorbed product's ligands still sits in a hollow of the terrace.", "r²SCAN+rVV10": 3.78, "rev-vdW-DF2": 3.01, "RPBE": 1.09}], "agreement": {"margin": 0.03, "all methods but RPBE": {"on_each_member's_sign": {"agree": 3, "disagree": 0}, "on_each_pair's_order": {"agree": 3, "disagree": 0}}, "all methods": {"on_each_member's_sign": {"agree": 3, "disagree": 0}, "on_each_pair's_order": {"agree": 3, "disagree": 0}}, "rev-vdW-DF2 against r²SCAN+rVV10": {"on_each_member's_sign": {"agree": 3, "disagree": 0}, "on_each_pair's_order": {"agree": 3, "disagree": 0}, "mean_difference": -0.653, "mean_absolute_difference_as_percent_of_the_mean_size": 15.9, "mean_absolute_difference_in_changes_between_members_as_percent_of_their_mean_size": 31.1}, "RPBE against r²SCAN+rVV10": {"on_each_member's_sign": {"agree": 3, "disagree": 0}, "on_each_pair's_order": {"agree": 3, "disagree": 0}, "mean_difference": -2.39, "mean_absolute_difference_as_percent_of_the_mean_size": 57.9, "mean_absolute_difference_in_changes_between_members_as_percent_of_their_mean_size": 80.3}}}, {"quantity": "the reaction energy, to the product in the gas, in eV", "methods_and_checks": ["Plane-wave PAW DFT on slabs in the DFT code, with no zero-point terms. A learned potential proposed the structures, r²SCAN+rVV10 converged them, and any other method is a single point on those. This sort of step hasn't been checked against measurements. In a related check of 14 measured bonds of H, O, Cl and I atoms to metals, r²SCAN+rVV10 overbound by a mean 12% (28% in the four with a halogen), where RPBE erred by 5%. RPBE has no dispersion term, so can put a state that dispersion binds, as it does a large adsorbed molecule, far too high. The methods' agreement is therefore also counted without it."], "members": [{"member": "1", "note": "Its own record lists a doubt. It counts from a form of the surface 0.12 eV below the prepared one. One of its adsorbed product's ligands still sits in a hollow of the terrace.", "r²SCAN+rVV10": 4.87, "rev-vdW-DF2": 4.23, "RPBE": 2.64}, {"member": "4", "note": "Its own record lists a doubt. It counts from a form of the surface 0.30 eV below the prepared one. One of its adsorbed product's ligands still sits in a hollow of the terrace.", "r²SCAN+rVV10": 5.11, "rev-vdW-DF2": 4.44, "RPBE": 2.81}, {"member": "9", "note": "Its own record lists a doubt. It counts from a form of the surface 0.14 eV below the prepared one. One of its adsorbed product's ligands still sits in a hollow of the terrace.", "r²SCAN+rVV10": 4.31, "rev-vdW-DF2": 3.46, "RPBE": 1.5}], "agreement": {"margin": 0.03, "all methods but RPBE": {"on_each_member's_sign": {"agree": 3, "disagree": 0}, "on_each_pair's_order": {"agree": 3, "disagree": 0}}, "all methods": {"on_each_member's_sign": {"agree": 3, "disagree": 0}, "on_each_pair's_order": {"agree": 3, "disagree": 0}}, "rev-vdW-DF2 against r²SCAN+rVV10": {"on_each_member's_sign": {"agree": 3, "disagree": 0}, "on_each_pair's_order": {"agree": 3, "disagree": 0}, "mean_difference": -0.72, "mean_absolute_difference_as_percent_of_the_mean_size": 15.1, "mean_absolute_difference_in_changes_between_members_as_percent_of_their_mean_size": 26.2}, "RPBE against r²SCAN+rVV10": {"on_each_member's_sign": {"agree": 3, "disagree": 0}, "on_each_pair's_order": {"agree": 3, "disagree": 0}, "mean_difference": -2.45, "mean_absolute_difference_as_percent_of_the_mean_size": 51.4, "mean_absolute_difference_in_changes_between_members_as_percent_of_their_mean_size": 72.5}}}]}